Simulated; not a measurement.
{"formula": "Fe3Al5", "space_group": "P4/mmm", "property": "magnetic ground state among collinear orders", "method": {"name": "r²SCAN", "program": "dft", "known_error": "On metals of V to Ni other than oxides and halides in our tests, it told rightly whether a magnet has a net moment or is an antiferromagnet in 82 of 96, made strong magnets' net moments 14% too large on average, and gave moments to 13 of 22 that have no magnetic order. Its competing phases and elements may have used one too. Put on one zero, their energies agreed within 0.13 meV per atom in nine of ten, but about one magnetic run in fifty ended in another state."}, "notes": ["The moments are spins alone, and a site's is that within a sphere whose radius is about 0.4 of its atom's shortest bond.", "A label such as Fe1 counts that element's sites, in the structure's order.", "r²SCAN puts the magnetic metals Cr, Fe and Co too low in energy beside many of their compounds, so one that has been made can seem unstable, most of all where that element is among its competing phases.", "r²SCAN can give a metal moments that are too large, or that the real one lacks, and can choose the wrong order."], "caution": "Some of these results are doubtful; see the notes after them.", "structure": {"cell": {"a": 2.967, "c": 11.348}, "sites": [["Fe", "1a", 0, 0, 0], ["Fe", "2h", 0.5, 0.5, 0.3729], ["Al", "1b", 0, 0, 0.5], ["Al", "2g", 0, 0, 0.2638], ["Al", "2h", 0.5, 0.5, 0.1149]], "relaxed_in": "r²SCAN", "starting_structure": "a guess, made by putting other elements into another crystal's structure, and relaxing or resizing it with learned potentials"}, "values": {"magnetic_order": "antiferromagnetic", "kind_of_order_is_decided_in_this_method": true, "net_moment_μB_per_formula_unit": 0.0, "site_moments_μB": {"Fe1": [0.8, -0.8], "Fe2": [1.2, -1.2]}, "list_of_orders": [{"order": "the ground state's order (spins opposed in all of the Fe2–Fe2 pairs at 2.88 Å and all of the Fe1–Fe1 pairs at 2.94 Å)", "energy_meV_per_magnetic_atom": -18.7}, {"order": "spins opposed in none of the Fe2–Fe2 pairs at 2.88 Å and all of the Fe1–Fe1 pairs at 2.94 Å (0.6 to 0.9 μB on Fe)", "energy_meV_per_magnetic_atom": -10.5}, {"order": "no moments", "energy_meV_per_magnetic_atom": 0}]}, "ground_state": {"method": "r²SCAN", "program": "dft", "energy_above_hull_meV_per_atom": 33}, "notes_on_the_results": {"notes": ["By their coarse meshes of k-points, the list's energies can be several meV off.", "Spins are opposed in all of the Fe2–Fe2 pairs at 2.88 Å and in all of the Fe1–Fe1 pairs at 2.97 Å.", "This is the lowest state found from 16 collinear starts. The list's distances and energies, per Fe, are from rougher runs with fewer k-points, on the structure relaxed from parallel spins. With the two compared states relaxed and with the full k-points, this state lies 28 meV per Fe below the state without moments. The list leaves out further states, from +69 up."]}}